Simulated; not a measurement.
{"formula": "Hf2Cr3Co", "space_group": "C2/m", "property": "relaxed structure and formation energy", "method": {"name": "r²SCAN", "program": "dft", "known_error": "On magnetic metals in our tests, it missed measured formation enthalpies by 0.08 eV per atom and volumes by 2% on average. Its competing phases and elements may have used any of our builds. Put on one zero, their energies agreed within 0.13 meV per atom in nine of ten, but about one magnetic run in fifty ended in another state."}, "notes": ["A learned potential took the relaxation's first steps, and DFT finished it. No distortion of lower symmetry was looked for, except any that an order of spins or orbitals brings, so the crystal may be unstable against one.", "The values with spin–orbit coupling rest on a further run, with no atom moved and the spins started along c. All the others leave it out.", "The hull is built from a list of measured and predicted phases of these elements, in the same method. Most of those were relaxed by a learned potential and then loosely by DFT, which in a few left the potential's cell as it was.", "In our tests the cohesive energies of 22 transition metals missed by 0.4 eV per atom on average, and a compound carries its elements' errors in proportion.", "The states at the Fermi level are averaged over about 0.1 eV.", "A label such as Cr1 counts that element's sites, in the structure's order.", "Our list of phases has no other structure of this formula, so none was compared.", "r²SCAN puts the magnetic metals Cr, Fe and Co too low in energy beside many of their compounds, so one that has been made can seem unstable, most of all where that element is among its competing phases. In our tests, the formation energies of CoSb, Co₂P, Zr₂Co, HfCo₂, FeGe, FeSi and Cr₃Si lay about 0.1 to 0.2 eV per atom above measured ones, but those of Pt's alloys with Cr or Fe (CrPt₃, FePt, FePt₃ and Fe₃Pt) lay about as far below.", "r²SCAN can give a metal moments that are too large, or that the real one lacks, and can choose the wrong order."], "values": {"formation_energy_eV_per_atom": -0.01, "energy_above_hull_meV_per_atom": 128, "cohesive_energy_eV_per_atom": 4.66, "band_gap_eV": 0.0, "states_at_fermi_level_per_eV_per_atom": 0.69, "unenhanced_sommerfeld_coefficient_mJ_per_K2_per_mol_of_atoms": 1.64, "density_g_per_cm3": 10.44, "volume_Å3_per_atom": 15.16, "magnetic_order": "ferrimagnetic", "kind_of_order_is_decided_in_this_method": true, "net_moment_μB_per_formula_unit": 2.63, "formation_energy_with_spin_orbit_eV_per_atom": -0.014, "band_gap_with_spin_orbit_eV": 0.0, "states_at_fermi_level_with_spin_orbit_per_eV_per_atom": 0.71, "dimensions_of_bonding": 3, "is_polar": false, "nearest_neighbours_Å": {"Cr–Cr": 2.46, "Cr–Co": 2.52, "Hf–Co": 2.79}, "neighbours": {"Hf": "3 Co (1 at 2.79 and 2 at 3.02 Å), 9 Cr at 2.91 to 3.05 Å and 4 Hf (1 at 3.02, 2 at 3.11 and 1 at 3.14 Å)", "Cr1": "4 Cr at 2.46 Å, 2 Co at 2.52 Å and 6 Hf (2 at 2.93 and 4 at 3.05 Å) [icosahedron]", "Cr2": "4 Cr (2 at 2.46 and 2 at 2.62 Å), 2 Co at 2.55 Å and 6 Hf (2 at 2.91, 2 at 2.93 and 2 at 3.01 Å) [icosahedron]", "Co": "6 Cr (2 at 2.52 and 4 at 2.55 Å) and 6 Hf (2 at 2.79 and 4 at 3.02 Å) [icosahedron]"}, "lowest_mixture_of_other_formulas": [{"formula": "Cr", "share_of_atoms": 0.5}, {"formula": "HfCo", "space_group": "Pm-3m", "share_of_atoms": 0.333, "formation_energy_eV_per_atom": -0.412, "structure_is_from": "the Materials Project"}, {"formula": "Hf", "share_of_atoms": 0.167}], "energy_above_that_mixture_meV_per_atom": 128}, "structure": {"cell": {"a": 8.332, "b": 5.23, "c": 5.034, "beta": 123.98}, "sites": [["Hf", "4i", 0.3712, 0, 0.6234], ["Cr", "2a", 0, 0, 0], ["Cr", "4e", 0.25, 0.25, 0], ["Co", "2c", 0, 0, 0.5]], "relaxed_in": "r²SCAN", "before_relaxation": {"source": "a calculated one from the Alexandria database", "space_group": "R-3m", "cell": {"a": 4.878, "c": 12.658}, "sites": [["Hf", "6c", 0, 0, 0.3749], ["Cr", "9d", 0.5, 0, 0.5], ["Co", "3a", 0, 0, 0]]}}, "notes_on_the_results": {"notes": ["The crystal's relaxation began in space group R-3m with 6 atoms in the primitive cell, and didn't keep that symmetry.", "The formation energy is relative to hcp Hf, antiferromagnetic bcc Cr and ferromagnetic fcc Co (lower in r²SCAN than its usual form)."]}, "run_times": {"relaxation_and_ground_state": ["The learned potential PET-OMat, first guess at the structure, which DFT may not use (6 atoms): 7 s on 4 vCPUs (AMD EPYC).", "r²SCAN single point, 20 runs (6 atoms): from 6 s (100 k-points, spin-polarised) to 1.7 min (7×7×7 k-mesh, spin-polarised, light settings) on 4 vCPUs (AMD EPYC), summing to 6.9 min.", "r²SCAN single point, 8 runs (spin-polarised): from 16 s to 60 s (both of those: 12 atoms, 216 k-points, light settings) on 16 vCPUs (AMD EPYC), summing to 3.6 min.", "r²SCAN relaxation, 8 runs (spin-polarised): from 11 s (6 atoms, 432 k-points, 6 steps) to 49 s (12 atoms, 216 k-points, 7 steps) on 16 vCPUs (AMD EPYC), summing to 3.3 min.", "r²SCAN single point, 7 runs (spin-polarised, light settings): from 48 s (6 atoms, 7×7×7 k-mesh) to 5.6 min (12 atoms, 200 k-points) on 4 vCPUs (AMD EPYC), summing to 16 min.", "r²SCAN single point (12 atoms, 216 k-points, spin-polarised, light settings): 57 s on 16 vCPUs (AMD EPYC).", "r²SCAN single point with band energies (6 atoms, 10×10×10 k-mesh, bands at 672 k-points, spin-polarised): 32 s on 16 vCPUs (AMD EPYC).", "r²SCAN single point with density of states (6 atoms, 6×6×6 k-mesh, 12×12×12 k-mesh for the density of states, spin-polarised): 17 s on 16 vCPUs (AMD EPYC).", "r²SCAN+SOC single point with density of states (6 atoms, 6×6×6 k-mesh, 12×12×12 k-mesh for the density of states): 57 s on 16 vCPUs (AMD EPYC).", "Together these used 4.1 vCPU-hours."]}}